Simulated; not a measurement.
{"formula": "TiNbVAl", "space_group": "F-43m", "property": "magnetocrystalline anisotropy and orbital moments", "method": {"name": "r²SCAN with spin–orbit coupling, by second variation with a local stand-in for r²SCAN's exchange–correlation kernel in the spins' response", "program": "dft", "known_error": "We haven't tested its orbital moments against measurements."}, "notes": ["Orbital moments are means over a site's atoms, within atomic spheres, in second variation, and positive where parallel to the atom's spin.", "The finest k-mesh has 512 points, with 49 empty bands and a smearing of 0.1 eV.", "The remaining notes are on the crystal's structure and ground state.", "r²SCAN can give a metal moments that are too large, or that the real one lacks, and can choose the wrong order."], "structure": {"cell": {"a": 6.383}, "sites": [["Ti", "4a", 0, 0, 0], ["Nb", "4c", 0.25, 0.25, 0.25], ["V", "4b", 0.5, 0.5, 0.5], ["Al", "4d", 0.75, 0.75, 0.75]], "relaxed_in": "r²SCAN", "starting_structure": "a calculated one from the Alexandria database"}, "values": {"anisotropy_constant_MJ_per_m3": null, "spin_magnetisation_T": 0.18, "orbital_moments_μB": {"spins along a": {"Ti": -0.013, "Nb": -0.007, "V": -0.029}}}, "ground_state": {"method": "r²SCAN", "program": "dft", "energy_above_hull_meV_per_atom": 34, "magnetic_order": "ferrimagnetic"}, "notes_on_the_results": {"notes": ["Spin–orbit coupling is added to the collinear state by second variation. In r²SCAN the spin moments within atomic spheres are Ti −0.82, Nb −0.38, V 2.11 μB.", "The crystal and its order are cubic, so to second order in the coupling no direction is favoured. The fourth-order constant that is left isn't calculated. In a metal it is usually some hundredths of a MJ/m³, but can be much more where an atom has a large orbital moment."]}, "run_times": {"this_property": ["r²SCAN single point with force-theorem magnetic anisotropy (4 atoms, 8×8×8 k-mesh, spin-polarised): 18 s on 4 vCPUs (AMD EPYC)."]}}